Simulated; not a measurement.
{"formula": "NH4B3O5", "space_group": "C2/c", "property": "orbital make-up of the electronic states", "method": {"name": "r²SCAN, with Löwdin's projections of the states", "program": "our DFT code", "known_error": "In our tests on 61 crystals, our DFT code and VASP agreed within 0.05 eV on a centre and 1 point on a share nine times in ten, but another choice of orbitals often changes a share by 10 to 60% of itself, and typically moves a centre by 0.1 eV, or by 0.3 for an early metal's d and 0.7 for a metal's p."}, "notes": ["Our DFT code projects the states on free atoms' orbitals, made orthogonal by Löwdin's method, and our own script averages over energy, so counts and shares are approximate.", "A shell's centre is the mean energy of the middle 80% of its filled states, over all its element's atoms, and its marks are the means around their 10% and 90% points. Its count includes its share of the bonds, so a formally empty shell has one too.", "What a shell has below the lowest energy that is counted, as in the 2s bands of N, O and F, is left out, so its count can be short.", "Energies are from the valence-band top, and states are counted down to −12 eV. A shell may have gaps between its marks, so its centre is a mean and needn't be a level. Weight in a distant band can pull a mark far out, and the centre too.", "The shares of the highest filled and the lowest empty state are means over any states that are degenerate with them. Those within 0.3 eV can differ, since a flatter band nearby can outweigh that state.", "The remaining notes are on the crystal's structure and ground state.", "The gap in r²SCAN is typically 20 to 30% too narrow, by our tests."], "caution": "Some of these results are doubtful; see the notes after them.", "structure": {"cell": {"a": 9.799, "b": 8.806, "c": 9.233, "beta": 103.15}, "sites": [["N", "8f", 0.0842, 0.153, 0.4495], ["H", "8f", 0.0057, 0.1847, 0.5017], ["H", "8f", 0.0607, 0.0632, 0.3785], ["H", "8f", 0.1082, 0.246, 0.3913], ["H", "8f", 0.1744, 0.123, 0.5261], ["B", "8f", 0.0727, 0.4603, 0.9326], ["B", "8f", 0.1777, 0.2463, 0.8192], ["B", "8f", 0.2028, 0.4976, 0.2317], ["O", "8f", 0.0818, 0.492, 0.0956], ["O", "8f", 0.0897, 0.3005, 0.9052], ["O", "8f", 0.1548, 0.4443, 0.3614], ["O", "8f", 0.1847, 0.0926, 0.8024], ["O", "8f", 0.25, 0.1552, 0.2483]], "relaxed_in": "r²SCAN", "starting_structure": "a calculated one from the Materials Project"}, "values": {"filled_shells": {"N 2p": {"electrons_per_atom": 4.2, "centre_eV": -6.9, "lower_mark_eV": -7.6, "upper_mark_eV": -4.2}, "H 1s": {"electrons_per_atom": 0.5, "centre_eV": -7.07, "lower_mark_eV": -7.7, "upper_mark_eV": -6.0}, "B 2p": {"electrons_per_atom": 1.1, "centre_eV": -5.31, "lower_mark_eV": -8.0, "upper_mark_eV": -2.4}, "O 2p": {"electrons_per_atom": 4.9, "centre_eV": -3.22, "lower_mark_eV": -7.7, "upper_mark_eV": -0.7}}, "shares_within_0.3_eV_of_the_valence_band_top_percent": {"O 2p": 97, "B 2p": 1, "N 2p": 1, "the rest": 1}, "shares_within_0.3_eV_of_the_conduction_band_bottom_percent": {"H 1s": 38, "B 2p": 4, "O 2p": 2, "N 2p": 1, "the rest": 55}, "shares_of_the_highest_filled_state_percent": {"O 2p": 97, "N 2p": 1, "B 2p": 1, "the rest": 1}, "shares_of_the_lowest_empty_state_percent": {"H 1s": 39, "B 2p": 2, "O 2p": 1, "the rest": 58}}, "ground_state": {"method": "r²SCAN", "program": "our DFT code", "energy_above_hull_meV_per_atom": 0, "magnetic_order": "none"}, "notes_on_the_results": {"notes": ["The rest of the states lies in shells that aren't named, such as most elements' outer s, or in no orbital, as between the atoms. At the conduction-band bottom it is so large that the named shells are a poor description."]}, "run_times": {"this_property": ["Our DFT code, r²SCAN single point with density of states (52 atoms, 48 k-points, 567-point k-mesh for the density of states): 65 s on 16 vCPUs (AMD EPYC)."]}}